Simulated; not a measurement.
{"formula": "CuV6O15", "space_group": "P-1", "property": "Bader charges", "method": {"name": "r²SCAN+U (U = 1 eV on V), with Bader's analysis of the density", "program": "our DFT code", "known_error": "In our tests on over 100 crystals, our DFT code's and VASP's mean charges of an element differed by 0.01 e in the median, and by about 0.3 e at most, in perchlorates, where our DFT code's match a calculation with all the electrons."}, "notes": ["Sites are numbered by element in the order of the structure's list, and are given only where an element's atoms differ by 0.05 e or more.", "A Bader charge is not an oxidation state: in a salt it's usually smaller, and in an alloy it also counts how the atoms share the space.", "Our own script averages the atoms' charges, and gives any maximum of the density on a bond between two like atoms of a non-metal or metalloid to those atoms.", "Electrons between the atoms, as in an electride, count as an atom's unless the density has a maximum there.", "The remaining notes are on the crystal's structure and ground state.", "r²SCAN binds monovalent Cu in oxides too weakly against divalent Cu and the metal, by about 0.1 eV for each Cu atom in our test against measurement. So it makes Cu₂O unstable against CuO and Cu, though the real one is stable.", "r²SCAN+U can choose the wrong magnetic order, or give one to a crystal that really has none."], "caution": "The crystal's structure or ground state is in some doubt; see the notes after the results.", "structure": {"cell": {"a": 7.234, "b": 7.707, "c": 10.044, "alpha": 74.52, "beta": 90.55, "gamma": 76.72}, "sites": [["Cu", "2i", 0.3081, 0.0317, 0.6315], ["V", "2i", 0.056, 0.777, 0.1223], ["V", "2i", 0.1446, 0.4322, 0.4052], ["V", "2i", 0.1688, 0.326, 0.0957], ["V", "2i", 0.3324, 0.6649, 0.9126], ["V", "2i", 0.3603, 0.5867, 0.5923], ["V", "2i", 0.4406, 0.223, 0.8765], ["O", "1a", 0, 0, 0], ["O", "1d", 0.5, 0, 0], ["O", "2i", 0.0367, 0.8053, 0.2736], ["O", "2i", 0.0845, 0.6329, 0.95], ["O", "2i", 0.1183, 0.532, 0.5669], ["O", "2i", 0.1292, 0.4814, 0.2221], ["O", "2i", 0.1842, 0.2616, 0.917], ["O", "2i", 0.2196, 0.2096, 0.4623], ["O", "2i", 0.2289, 0.1307, 0.2045], ["O", "2i", 0.2925, 0.8666, 0.7995], ["O", "2i", 0.3279, 0.8086, 0.549], ["O", "2i", 0.318, 0.7357, 0.0901], ["O", "2i", 0.3684, 0.5205, 0.7735], ["O", "2i", 0.3752, 0.5018, 0.4214], ["O", "2i", 0.3981, 0.3826, 0.0408], ["O", "2i", 0.4277, 0.1863, 0.7246]], "relaxed_in": "r²SCAN+U (U = 1 eV on V)", "starting_structure": "a calculated one from the Materials Project"}, "values": {"mean_charges_e": {"Cu": 1.16, "V": 2.29, "O": -0.99}, "charges_of_unlike_sites_e": {"V1": 2.31, "V2": 2.32, "V3": 2.31, "V4": 2.21, "V5": 2.3, "V6": 2.3, "O1": -0.99, "O2": -0.97, "O3": -0.79, "O4": -1.17, "O5": -1.13, "O6": -1.08, "O7": -1.1, "O8": -0.84, "O9": -0.7, "O10": -0.9, "O11": -0.83, "O12": -1.12, "O13": -1.07, "O14": -1.12, "O15": -1.2, "O16": -0.87}, "mean_basin_volumes_Å3": {"Cu": 12.6, "V": 6.8, "O": 13.7}}, "ground_state": {"method": "r²SCAN+U", "program": "our DFT code", "energy_above_hull_meV_per_atom": 18, "magnetic_order": "ferrimagnetic", "kind_of_order_is_decided_in_this_method": false}, "notes_on_the_results": {"notes": ["The remaining notes are on the crystal's structure and ground state.", "The crystal's relaxation moved far from the starting structure.", "The magnetic order is undecided, since the lowest states are too close to rank with confidence.", "In its magnetic order, a distortion shifts atoms by up to 0.04 Å, which is averaged out in the structure that is given.", "The crystal comes out as a metal with its U, which suits insulators: a U favours moments, and an order of charges or orbitals that would open a gap can be missed."]}, "run_times": {"this_property": ["Our DFT code, r²SCAN+U single point with Bader charges (44 atoms, 196 k-points, spin-polarised): 7.7 min on 32 vCPUs (AMD EPYC)."]}}